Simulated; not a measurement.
{"material": "amorphous Zn₅₆Ga₄₄ oxide", "family": "amorphous oxide semiconductors", "design": {"base": "Zn", "second": "Ga", "second_percent": 44, "third": null, "third_percent": 0, "fourth": null, "fourth_percent": 0}, "nominal_atomic_percent": {"Ga": 19.82, "O": 54.95, "Zn": 25.23}, "method": "One cell of this glass, which learned potentials quenched from the melt and DFT then relaxed. One cell's values scatter about the glass's. Springs kept the hot anions from pairing. So fast a quench leaves more disorder than a real glass has, and the composition may really crystallise or unmix. VASP then calculated the cells in r²SCAN+rVV10 at one k-point, without spin. A cell counts as relaxed if no force is over 0.15 eV/Å. A learned potential proposes how the ions follow a strain or a field, and directions in which it slides are pinned. That can leave one cell's modulus a fifth too high. The moduli are Voigt's averages, an upper bound. Neighbours are counted within 1.32 times the cation's usual distance to its three nearest anions, and their means are over the cations. The mean bond length averages each kind of bond's median. The formation energy is from the elements' crystals and molecules, whose runs had their own cutoff and k-meshes, with no correction. The electrons' responses are plain r²SCAN's. The spectrum is of independent electrons on a finer mesh, with the empty bands raised by HSE06's shift. Tauc's line is fitted where α is 30,000 to 200,000 per cm, and no gap is given where it ends well below the cells' lowest transitions. The index is at 633 nm, from ε∞ in a finite field, with that spectrum's dispersion.", "check_against_measurements": {"summary": "Against measurements on dense films and bulk glasses of oxides and oxynitrides, this method's mean error, and its root-mean-square error in a change, were: density 1% low and 5% (45 cases); Young's modulus 18% low and 21% (29 cases); index 1% high and 3% (34 cases); dielectric constant κ 3% low and 37% (76 cases); Tauc gap 13% low and 23% (31 cases, and 1 with no value). Over amorphous materials of all sorts, they were 1% high and 2% for 50 bond lengths, and 1% high and 13% for 53 coordination numbers. No formation energy or thermal conductivity was compared.", "properties": {"density": {"bar": "met", "least_change_taken_as_resolved": "12%"}, "Young's modulus": {"bar": "missed, with an error in a change of 21% (23% among films), against a bar of 11% and 64% for predicting no change", "least_change_taken_as_resolved": "26%"}, "refractive index": {"bar": "missed, with an error in a change of 4.1% among films, against a bar of 3.5% and 19% for predicting no change", "least_change_taken_as_resolved": "7%"}, "dielectric constant κ": {"bar": "missed, with an error in a change of 37% (45% among films), against a bar of 15% and 90% for predicting no change", "least_change_taken_as_resolved": "57%"}, "mean bond length": {"bar": "missed, with an error in a change of 2.7% among films, against a bar of 2% and 22% for predicting no change", "least_change_taken_as_resolved": "4%"}, "mean coordination number": {"bar": "missed, with an error in a change of 13% (15% among films), against a bar of 10% and 69% for predicting no change", "least_change_taken_as_resolved": "17%"}}}, "atoms_in_the_cell": {"Ga": 20, "O": 55, "Zn": 25}, "density_g_per_cm3": 5.26, "youngs_modulus_gpa": 95.061, "mean_coordination": 4.244, "mean_bond_length_angstrom": 1.931, "formation_energy_ev_per_atom": -1.768, "bulk_modulus_gpa": 98.221, "shear_modulus_gpa": 35.505, "failures": [], "structure_from_the_learned_potential": {"cubic_cell_side_angstrom": 10.779, "positions_angstrom": {"Ga": [[7.919, 4.751, 9.603], [4.041, 2.2, 9.684], [8.841, 9.253, 5.492], [6.002, 9.04, 2.017], [8.323, 7.781, 0.174], [10.561, 3.796, 5.908], [4.138, 1.95, 6.184], [8.519, 3.891, 3.486], [5.614, 3.772, 4.032], [9.512, 2.394, 0.868], [2.65, 4.287, 7.646], [2.338, 0.451, 4.228], [6.043, 0.099, 0.084], [3.825, 7.497, 7.616], [9.637, 2.023, 8.875], [0.993, 1.404, 7.042], [2.44, 6.427, 10.268], [6.768, 6.77, 4.249], [1.58, 8.163, 4.291], [0.981, 9.004, 6.895]], "O": [[7.283, 3.32, 4.874], [2.532, 8.484, 5.984], [5.841, 1.893, 10.36], [9.398, 8.907, 9.854], [5.358, 8.283, 3.562], [4.981, 8.842, 6.901], [3.881, 6.517, 0.677], [0.73, 2.014, 9.152], [8.017, 8.194, 4.244], [6.507, 4.763, 10.742], [9.518, 5.225, 6.326], [5.452, 6.847, 8.643], [10.194, 2.401, 6.992], [2.562, 2.374, 7.086], [1.98, 9.655, 3.312], [3.655, 0.4, 9.206], [4.311, 3.543, 5.288], [8.507, 6.482, 9.613], [4.684, 9.89, 0.947], [0.879, 10.517, 7.848], [4.331, 3.54, 8.433], [9.242, 0.918, 10.542], [6.68, 7.655, 0.94], [2.199, 1.548, 2.76], [1.083, 6.756, 0.696], [0.914, 1.005, 5.216], [2.856, 6.85, 3.807], [8.144, 2.958, 1.967], [5.694, 1.346, 7.001], [10.69, 9.004, 5.352], [0.192, 3.433, 1.195], [10.132, 3.197, 4.168], [1.941, 4.953, 9.255], [8.159, 1.219, 8.04], [0.437, 7.39, 7.569], [6.445, 9.979, 9.326], [3.641, 5.778, 6.894], [2.872, 7.931, 9.17], [6.558, 6.335, 6.054], [0.32, 6.765, 3.933], [9.146, 3.464, 9.935], [8.317, 8.787, 7.24], [5.517, 5.552, 3.54], [3.894, 0.38, 5.163], [8.244, 5.682, 3.464], [8.508, 0.236, 5.063], [7.115, 4.14, 8.0], [9.466, 8.35, 1.575], [2.94, 2.674, 0.224], [10.237, 0.769, 2.294], [2.371, 4.355, 3.032], [7.128, 10.447, 1.547], [1.42, 4.659, 6.117], [5.258, 2.812, 2.536], [1.556, 9.876, 0.224]], "Zn": [[3.435, 2.942, 2.047], [7.522, 1.437, 6.113], [1.501, 5.973, 2.419], [9.391, 7.248, 3.188], [0.249, 8.446, 0.301], [7.706, 4.795, 6.235], [6.397, 3.262, 1.091], [5.091, 10.462, 8.0], [6.582, 2.33, 8.544], [9.528, 7.531, 8.344], [4.349, 9.177, 5.067], [2.988, 5.11, 4.847], [5.385, 5.098, 7.716], [0.207, 6.405, 5.922], [6.658, 7.795, 7.392], [5.576, 6.442, 10.556], [4.272, 6.658, 2.548], [1.251, 0.096, 1.819], [1.605, 0.367, 9.575], [8.32, 10.205, 8.828], [3.416, 9.303, 10.461], [1.264, 3.503, 10.392], [10.024, 0.999, 4.204], [0.909, 3.068, 2.928], [9.033, 10.384, 1.336]]}}, "structure_relaxed_by_dft": {"cubic_cell_side_angstrom": 10.726, "positions_angstrom": {"Ga": [[7.857, 4.714, 9.571], [4.018, 2.196, 9.625], [8.802, 9.195, 5.464], [5.984, 9.009, 2.041], [8.28, 7.757, 0.168], [10.5, 3.79, 5.898], [4.118, 1.928, 6.171], [8.479, 3.868, 3.465], [5.584, 3.721, 4.014], [9.487, 2.363, 0.895], [2.63, 4.266, 7.584], [2.334, 0.446, 4.203], [6.028, 0.103, 0.103], [3.783, 7.494, 7.52], [9.579, 1.999, 8.845], [0.963, 1.388, 7.015], [2.394, 6.423, 10.165], [6.698, 6.742, 4.221], [1.561, 8.131, 4.268], [0.992, 8.932, 6.921]], "O": [[7.257, 3.278, 4.87], [2.546, 8.444, 5.985], [5.817, 1.89, 10.306], [9.385, 8.846, 9.783], [5.325, 8.216, 3.565], [5.001, 8.812, 6.847], [3.829, 6.539, 0.643], [0.728, 2.015, 9.117], [7.959, 8.168, 4.201], [6.437, 4.743, 10.706], [9.472, 5.234, 6.34], [5.395, 6.825, 8.594], [10.106, 2.389, 6.964], [2.536, 2.345, 7.06], [1.95, 9.612, 3.271], [3.647, 0.388, 9.153], [4.287, 3.524, 5.279], [8.43, 6.448, 9.562], [4.661, 9.849, 0.971], [0.816, 10.456, 7.843], [4.313, 3.533, 8.371], [9.201, 0.889, 10.487], [6.647, 7.616, 0.964], [2.195, 1.562, 2.751], [1.036, 6.707, 0.66], [0.898, 0.969, 5.196], [2.849, 6.842, 3.794], [8.087, 2.916, 1.965], [5.678, 1.328, 6.972], [10.659, 8.897, 5.35], [0.179, 3.483, 1.22], [10.088, 3.188, 4.158], [1.907, 4.934, 9.179], [8.11, 1.188, 7.993], [0.483, 7.293, 7.564], [6.434, 9.884, 9.311], [3.614, 5.76, 6.824], [2.829, 7.94, 9.086], [6.498, 6.296, 6.029], [0.315, 6.705, 3.886], [9.103, 3.445, 9.907], [8.305, 8.705, 7.208], [5.465, 5.495, 3.5], [3.897, 0.368, 5.123], [8.182, 5.656, 3.452], [8.473, 0.231, 5.042], [7.079, 4.116, 7.954], [9.428, 8.327, 1.572], [2.908, 2.668, 0.217], [10.192, 0.821, 2.26], [2.404, 4.356, 2.998], [7.107, 10.422, 1.584], [1.417, 4.633, 6.058], [5.245, 2.712, 2.542], [1.572, 9.83, 0.226]], "Zn": [[3.438, 2.936, 2.024], [7.482, 1.457, 6.063], [1.482, 5.944, 2.378], [9.335, 7.211, 3.165], [0.255, 8.422, 0.278], [7.672, 4.777, 6.2], [6.353, 3.234, 1.093], [5.095, 10.393, 7.97], [6.554, 2.315, 8.498], [9.503, 7.42, 8.296], [4.357, 9.142, 5.031], [3.01, 5.113, 4.822], [5.353, 5.084, 7.647], [0.219, 6.385, 5.873], [6.638, 7.748, 7.383], [5.538, 6.439, 10.497], [4.229, 6.614, 2.506], [1.26, 0.132, 1.786], [1.62, 0.377, 9.531], [8.302, 10.132, 8.763], [3.428, 9.238, 10.416], [1.228, 3.521, 10.351], [9.969, 1.016, 4.174], [0.926, 3.084, 2.939], [9.005, 10.327, 1.34]]}}, "run_times": ["melt and quench on the learned potential PET-MAD-S 1.6 (with VASP's single points, to correct its pressure), 6 runs (100 to 102 atoms): 3,066 to 5,199 s each on 16 vCPUs (AMD EPYC).", "r²SCAN+rVV10 relaxation in VASP, 6 runs (100 to 102 atoms): 812 to 3,931 s each on 16 vCPUs (AMD EPYC, Intel Xeon).", "r²SCAN response to a field in VASP, 4 runs (100 to 102 atoms): 1,469 to 4,983 s each on 16 vCPUs (AMD EPYC, Intel Xeon).", "r²SCAN+rVV10 force constants in VASP, 4 runs (100 to 102 atoms): 1,332 to 3,225 s each on 16 vCPUs (AMD EPYC, Intel Xeon).", "r²SCAN+rVV10 elastic constants in VASP, 6 runs (100 to 102 atoms): 2,034 to 4,809 s each on 16 vCPUs (AMD EPYC, Intel Xeon).", "HSE06 levels in VASP, 4 runs (100 to 102 atoms): 266 to 444 s each on 16 vCPUs (AMD EPYC, Intel Xeon).", "r²SCAN optical spectrum in VASP, 4 runs (100 to 102 atoms): 1,580 to 2,933 s each on 16 vCPUs (AMD EPYC, Intel Xeon)."]}